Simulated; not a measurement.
{"material": "a (100) superlattice of anatase TiO₂ and SiO₂, with 2 and 2 planes of cations in turn, stress-free", "wanted": "its permittivity, soft modes and gap, as a capacitor's dielectric", "series": ["a (hkl) superlattice of anatase TiO₂ and SiO₂, with 2 and 2 planes of cations in turn, stress-free: the layers' plane changes", "a (100) superlattice of anatase TiO₂ and SiO₂, stress-free: the number of planes of each changes", "a (100) superlattice of anatase TiO₂ and another oxide, with 2 and 2 planes of cations in turn, stress-free: that oxide changes"], "method": "Plane-wave PAW DFT in VASP 6.6.1 (a patched build, r10), at 0 K and without spin, in a neutral periodic cell, Ti₈Si₈O₃₂. It has a cutoff of 600 eV, mostly the GW potentials, a correction for Pulay stress, and 4 k-points, moved a quarter of a step off Γ. The learned potential PET-MAD searched for distortions from 34 shaken starts, and PBEsol relaxed its lowest minimum. Each functional relaxed the atoms and the lattice itself, and went on downhill wherever a vibration at Γ was unstable, alone or with a strain, whose stiffness was taken from the learned potential. So only distortions with this cell's period were tried. Force constants are by central differences: along all 141 directions in PBEsol, and along the soft and polar ones (14 in r²SCAN+rVV10 and 16 in the LDA) in the others, with PBEsol's between the rest. Optical permittivities and Born charges are by perturbation theory, which VASP doesn't have for meta-GGAs. So each permittivity that is labelled r²SCAN+rVV10 has that functional's structure and forces, but PBEsol's optical part and Born charges on that structure. For fields of 1 MV/cm, the atoms are relaxed at fixed strain under the field's forces on their zero-field Born charges, with the symmetry that the field leaves. Gaps are on a finer mesh through Γ. A hybrid's is for the r²SCAN+rVV10 structure, as PBEsol's gap there plus the hybrid's change from it on a coarse mesh. The dielectric-dependent hybrid is PBE0 with its share of exact exchange set to 1 over PBEsol's mean optical permittivity there.", "definitions": "Permittivities are relative and at fixed strain, for one domain with classical ions at 0 K, and have no part from moving walls, hopping defects or carriers. a, b and c are the conventional axes of the ideal anatase structure, as this cell deforms them. Where it shears them, values along a, b and c are along the three perpendicular directions that lie nearest to them. A mean is a third of the trace. A numerical range is for every force constant being 0.1 eV/Å² stiffer or softer, and a permittivity is given as over a value where a direction that carries a dipole is too flat to resolve. The permittivity between two fields is the change in electric displacement over the change in field, each applied to the relaxed cell. An axis's soft mode is the lowest transverse vibration that gives at least a tenth of the ions' permittivity along it, or else the one that gives most. Where several give about a tenth, a slight change in the forces can change which that is. A negative frequency is an imaginary one. A polar distortion is one that allows a polarisation which the ions on their ideal sites wouldn't, and may be only a dopant's off-centring. Shifts are from the nearest ideal sites, less the anions' mean shift. Their polarisation has no part from the electrons, and includes that of the atoms that move around a dopant or vacancy, which isn't ferroelectricity. Space groups hold within 0.012 Å, and coordinations are Hoppe's effective ones. A cell's framework is the bonds of the cations on Ti's sites, up to 1.3 times each one's mean length. The cell counts as its phase while it keeps most of the ideal framework's bonds, gains few others, and keeps roughly its shape, so it may be tilted, distorted, or rebuilt around a dopant.", "known_errors": ["Against measurements, where the first method is judged by marks that were set beforehand. In these checks alone, a cell with any polar distortion counts as having a 1/ε of 0, since none of the measured crystals is ferroelectric.", "1/ε of rutile, anatase, SnO₂ and GeO₂ at room temperature, in r²SCAN+rVV10, PBEsol and the LDA: 7 values are off by a mean 27%, 31% and 21%, or with signs −23%, −31% and −19% (mark 20%). That misses.", "1/ε of rutile, titanates and BaZrO₃ under 50 K, in r²SCAN+rVV10, PBEsol and the LDA: 6 values are off by a mean 32%, 49% and 31%, or with signs −27%, −49% and −2.7% (mark 20%). That misses.", "1/ε between undoped oxides or their axes, in r²SCAN+rVV10, PBEsol and the LDA: 20 changes are off by 23%, 24% and 26% of their mean size (mark 50%); the sign is right in 20, 20 and 20 of 20 (mark 80%). That passes. Scored again afterwards, with each polar cell's own permittivity: 20 changes are off by 24%, 26% and 26% of their mean size; the sign is right in 20, 19 and 20 of 20.", "SrTiO₃'s permittivity between ±1 MV/cm at room temperature, from a fit that is probably extrapolated, and which of two directions in rutile a field lowers more, in r²SCAN+rVV10, PBEsol and the LDA: 1 value is off by 39%, 54% and 17%, or with signs 39%, 54% and 17% (mark 30%); the sign is right in 1, 1 and 1 of 1 (mark 100%). That misses.", "Undoped oxides' soft modes at room temperature, in r²SCAN+rVV10, PBEsol and the LDA: 11 values are off by a mean 17%, 27% and 15%, or with signs −14%, −27% and −9% (mark 15%). That misses.", "Undoped oxides' lattice constants at room temperature, in r²SCAN+rVV10, PBEsol and the LDA: 12 values are off by a mean 0.2%, 0.3% and 1.2%, or with signs −0.2%, −0.3% and −1.2% (mark 0.5%). That passes.", "Undoped oxides' optical permittivity, which for the first method is PBEsol's on its structure, in r²SCAN+rVV10, PBEsol and the LDA: 7 values are off by a mean 15%, 16% and 15%, or with signs 15%, 16% and 15% (mark 10%). That misses.", "Undoped oxides' gaps, mostly optical ones, in HSE06, the dielectric-dependent hybrid, r²SCAN+rVV10, PBEsol and the LDA: 18 values are off by a mean 8%, 6%, 29%, 42% and 40%, or with signs −2.6%, 3.0%, −29%, −42% and −40% (mark 10%); 11 changes are off by 38%, 20%, 38%, 48% and 43% of their mean size (mark 50%); the sign is right in 10, 11, 10, 9 and 10 of 11 (mark 80%). That passes.", "No superlattice has a check against measurements.", "A ferroelectric cell's permittivity is that of one frozen domain. So a dopant or strain that makes it more polar can lower it here, and yet raise it at room temperature, by bringing the Curie point nearer. No such permittivity has a check against measurements.", "A finer k-mesh moved a soft mode's force constant by up to 0.1 eV/Å² in rutile, anatase and SrTiO₃, which is about 3% of a permittivity of 100, and 30% of one of 1,000. Equivalent axes can differ by as much. Four cases were repeated whole on finer meshes, which moved their gaps by under 1%.", "In the first 63 repeats in Quantum ESPRESSO, with other potentials, PBEsol's 1/ε differed by a median 3%. Soft crystals differed more: KTaO₃'s permittivity was about 330 here and 2,500 there, and BaO's 109 and 75.", "The learned potential slightly favours polar forms. Of the first 135 cells that were searched again from another seed, two ended lower, by 1 and 4 meV per formula unit. "], "static_permittivity_normal_to_the_layers": {"r²SCAN+rVV10": 11.7, "PBEsol": 12.2, "LDA": 11.7}, "static_permittivity_along_a_b_c": {"r²SCAN+rVV10": [11.6, 24.4, 13.8], "PBEsol": [12.1, 23.6, 14.2], "LDA": [11.7, 21.8, 14.1]}, "mean_static_permittivity": {"r²SCAN+rVV10": 16.6, "PBEsol": 16.6, "LDA": 15.8}, "principal_static_permittivities": {"r²SCAN+rVV10": [10.9, 14.6, 24.4], "PBEsol": [11.1, 15.2, 23.6], "LDA": [11.1, 14.6, 21.8]}, "optical_permittivity_along_a_b_c": {"PBEsol on the r²SCAN+rVV10 structure": [4.26, 5.05, 4.55], "PBEsol": [4.24, 5.01, 4.54], "LDA": [4.3, 5.04, 4.57]}, "normal to the layers": {"static_permittivity's_numerical_range": {"r²SCAN+rVV10": [11.6, 11.8], "PBEsol": [12.1, 12.3], "LDA": [11.6, 11.8]}, "permittivity_between_fields_of_±1_MV_per_cm": {"r²SCAN+rVV10": 11.8, "PBEsol": 12.2, "LDA": 11.7}, "polarisation_gained_in_each_field_uC_per_cm2": {"r²SCAN+rVV10": [0.95, 0.95], "PBEsol": [0.99, 0.99], "LDA": [0.95, 0.95]}, "energy_stored_in_each_field_J_per_cm3": {"r²SCAN+rVV10": [0.48, 0.48], "PBEsol": [0.49, 0.49], "LDA": [0.48, 0.48]}}, "soft_mode_along_a_b_c_per_cm": {"r²SCAN+rVV10": [411, 265, 327], "PBEsol": [400, 268, 315], "LDA": [403, 315, 322]}, "its_share_of_the_ions'_permittivity": {"r²SCAN+rVV10": [0.31, 0.19, 0.29], "PBEsol": [0.23, 0.11, 0.19], "LDA": [0.21, 0.2, 0.2]}, "the_cell's_lowest_and_highest_optical_vibration_per_cm": {"PBEsol": [97, 985]}, "gap_eV": {"r²SCAN+rVV10": 3.35, "PBEsol": 2.95, "LDA": 2.98, "HSE06": 4.6, "dielectric-dependent hybrid": 5.03}, "dielectric-dependent_hybrid's_share_of_exact_exchange": 0.216, "space_group": {"r²SCAN+rVV10": "P2/m", "PBEsol": "P2/m", "LDA": "P2/m"}, "a_b_c_A": {"r²SCAN+rVV10": [3.543, 3.612, 9.843], "PBEsol": [3.562, 3.616, 9.884], "LDA": [3.508, 3.594, 9.802]}, "angles_deg": {"r²SCAN+rVV10": [90.0, 92.4, 90.0], "PBEsol": [90.0, 92.6, 90.0], "LDA": [90.0, 92.2, 90.0]}, "volume_per_formula_unit_A3": {"r²SCAN+rVV10": 31.46, "PBEsol": 31.79, "LDA": 30.87}, "mean_polar_shift_of_Ti_along_a_b_c_A": {"r²SCAN+rVV10": [0.0, 0.0, 0.0], "PBEsol": [0.0, 0.0, 0.0], "LDA": [0.0, 0.0, 0.0]}, "what_explains_them_in_r²SCAN+rVV10": {"by_element": {"Ti": {"mean_bond_A": 1.899, "shortest_bond_A": 1.775, "coordination": 5.2, "largest_shift_A": 0.41, "mean_PBEsol_born_charge_along_a_b_c_e": [4.3, 6.4, 4.97]}, "Si": {"mean_bond_A": 1.739, "shortest_bond_A": 1.643, "coordination": 5.2, "largest_shift_A": 0.64, "mean_PBEsol_born_charge_along_a_b_c_e": [4.43, 4.0, 3.9]}, "O": {"largest_shift_A": 0.59, "mean_PBEsol_born_charge_along_a_b_c_e": [-2.18, -2.6, -2.22]}}, "framework's_bonds": {"ideal": 96, "lost": 8, "new": 0}, "valence_edge": {"over_the_mean_potential_at_the_oxygen_cores_eV": 122.44, "elements'_shares": {"O": 0.98}}, "conduction_edge": {"over_the_mean_potential_at_the_oxygen_cores_eV": 125.79, "elements'_shares": {"Ti": 0.91, "O": 0.08}}}, "changes": {"from": "anatase TiO₂, stress-free", "1000 over the mean static permittivity": {"r²SCAN+rVV10": 39.2, "PBEsol": 40.8, "LDA": 40.7, "methods_agree_on_the_sign": "yes"}, "the gap, in eV": {"r²SCAN+rVV10": 0.8, "PBEsol": 0.81, "LDA": 0.87, "HSE06": 0.91, "dielectric-dependent hybrid": 1.53, "methods_agree_on_the_sign": "yes"}}, "r²SCAN+rVV10_structure": {"cell_A": [[7.084, 0.0, -0.157], [0.0, 7.224, 0.0], [-0.194, 0.0, 9.841]], "fractional_positions": {"Ti": "0.9437 0.0000 0.9879; 0.2488 0.2500 0.5086; 0.0012 0.2500 0.2414; 0.3063 0.0000 0.7621; 0.9437 0.5000 0.9879; 0.2488 0.7500 0.5086; 0.0012 0.7500 0.2414; 0.3063 0.5000 0.7621", "Si": "0.4830 0.0000 0.0629; 0.7586 0.2500 0.4770; 0.4914 0.2500 0.2730; 0.7670 0.0000 0.6871; 0.4830 0.5000 0.0629; 0.7586 0.7500 0.4770; 0.4914 0.7500 0.2730; 0.7670 0.5000 0.6871", "O": "0.9946 0.0000 0.1956; 0.2490 0.2500 0.7159; 0.9960 0.2500 0.4471; 0.2993 0.0000 0.9531; 0.2554 0.0000 0.5544; 0.0010 0.2500 0.0341; 0.2540 0.2500 0.3029; 0.9507 0.0000 0.7969; 0.9946 0.5000 0.1956; 0.2490 0.7500 0.7159; 0.9960 0.7500 0.4471; 0.2993 0.5000 0.9531; 0.2554 0.5000 0.5544; 0.0010 0.7500 0.0341; 0.2540 0.7500 0.3029; 0.9507 0.5000 0.7969; 0.4850 0.0000 0.2367; 0.7729 0.2500 0.6541; 0.5127 0.2500 0.4518; 0.6947 0.0000 0.0009; 0.7650 0.0000 0.5133; 0.4771 0.2500 0.0959; 0.7373 0.2500 0.2982; 0.5553 0.0000 0.7491; 0.4850 0.5000 0.2367; 0.7729 0.7500 0.6541; 0.5127 0.7500 0.4518; 0.6947 0.5000 0.0009; 0.7650 0.5000 0.5133; 0.4771 0.7500 0.0959; 0.7373 0.7500 0.2982; 0.5553 0.5000 0.7491"}}, "run_times": ["a search with the learned potential PET-MAD (48 atoms): 165 s on 16 vCPUs (Intel Xeon).", "PBEsol relaxation in VASP, 2 runs (48 atoms): 97 to 145 s each on 32 vCPUs (AMD EPYC, Intel Xeon).", "PBEsol forces on displaced atoms in VASP, 3 runs (48 atoms): 813 to 1,229 s each on 32 vCPUs (AMD EPYC, Intel Xeon).", "r²SCAN+rVV10 relaxation in VASP (48 atoms): 1,313 s on 32 vCPUs (Intel Xeon).", "PBEsol permittivity and Born charges by perturbation theory in VASP, 2 runs (48 atoms): 1,172 to 1,307 s each on 32 vCPUs (AMD EPYC, Intel Xeon).", "r²SCAN+rVV10 forces on displaced atoms in VASP, 3 runs (48 atoms): 565 to 1,371 s each on 32 vCPUs (AMD EPYC, Intel Xeon).", "r²SCAN+rVV10 relaxation under constant forces in VASP (48 atoms): 1,073 s on 32 vCPUs (AMD EPYC).", "r²SCAN+rVV10 levels on a fine mesh in VASP (48 atoms): 556 s on 32 vCPUs (Intel Xeon).", "PBEsol relaxation under constant forces in VASP (48 atoms): 141 s on 32 vCPUs (AMD EPYC).", "PBEsol levels on a fine mesh in VASP, 2 runs (48 atoms): 635 to 785 s each on 32 vCPUs (AMD EPYC).", "LDA relaxation in VASP (48 atoms): 185 s on 32 vCPUs (AMD EPYC).", "LDA forces on displaced atoms in VASP, 3 runs (48 atoms): 110 to 516 s each on 32 vCPUs (AMD EPYC, Intel Xeon).", "LDA permittivity and Born charges by perturbation theory in VASP (48 atoms): 723 s on 32 vCPUs (AMD EPYC).", "LDA relaxation under constant forces in VASP (48 atoms): 182 s on 32 vCPUs (AMD EPYC).", "LDA levels on a fine mesh in VASP (48 atoms): 327 s on 32 vCPUs (Intel Xeon).", "HSE06 single point in VASP (48 atoms): 1,716 s on 32 vCPUs (AMD EPYC).", "dielectric-dependent hybrid single point in VASP (48 atoms): 841 s on 32 vCPUs (AMD EPYC)."]}